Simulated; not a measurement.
{"formula": "Ca2MgWO6", "space_group": "P2_1/c", "property": "point defect", "of": {"defect": "Al on Mg's site"}, "method": {"name": "r²SCAN supercell at one k-point, searched from several starting structures in PBEsol, corrected for its size, and set against HSE06's band edges", "program": "VASP 6.6.1, with our DFT code for the band edges and the permittivity, and pydefect 0.10.1 for the correction", "known_error": "Twenty donors' levels were 0.15 eV from measured ones on average, but the seven deeper than 0.1 eV were 0.4 off and the worst 1.4; formation energies were 0.5 eV off for Schottky and Frenkel pairs, nearly all in halides, and a like calculation of neutral oxygen vacancies was 0.8 eV off."}, "notes": ["Charges from +1 to −1 were calculated, in a supercell of 80 atoms whose images lie 10.8 Å apart. There, at one mean-value k-point, away from Γ, VASP relaxed ten defect structures with PBEsol, and then, with r²SCAN, the best at each charge that the defect held. A relaxation stops, often at its first step in the second functional, once it is predicted to gain under 4 meV more in the first or 8 meV in the second, and that gain is counted. One that runs out of steps may have up to 50 meV left. The size correction (after Kumagai and Oba) uses a static permittivity of 18 to 21 by axis.", "Only the nearest neighbours are listed, so longer bonds may be left out. In such a compound of W, HSE06's gap may be too wide as well as too narrow, and the levels' depths err with it. The edges' error also passes into the formation energies of charged states, and of those with a shallow or localised carrier.", "The remaining notes are on the crystal's structure and ground state.", "In a wide-gap oxide of Ti, V, Nb, Ta, Mo or W, the gap in r²SCAN is typically 0 to 15% below the measured edge of absorption, by our tests."], "caution": "Some of these results are doubtful; see the notes after them.", "structure": {"cell": {"a": 5.402, "b": 5.556, "c": 9.396, "beta": 124.95}, "sites": [["Ca", "4e", 0.2362, 0.0509, 0.7478], ["Mg", "2a", 0, 0, 0], ["W", "2d", 0.5, 0, 0.5], ["O", "4e", 0.17, 0.1953, 0.4563], ["O", "4e", 0.2589, 0.7162, 0.4509], ["O", "4e", 0.3483, 0.0276, 0.2595]], "relaxed_in": "r²SCAN", "starting_structure": "a measured one from the Crystallography Open Database"}, "values": {"host_band_gap_eV": 4.85, "stable_charges": [1, 0], "further_charges_may_be_stable": true, "transition_levels": [{"charges": "+1/0", "above_valence_band_eV": 4.01, "below_conduction_band_eV": 0.83, "kind": "electron localised at the defect"}], "formation_energy_with_fermi_level_at_valence_band_top_eV": {"+1": -3.57, "0": 0.44}, "formation_energy_with_fermi_level_in_mid_gap_eV": -1.15, "growth_for_these_energies": {"favours_the_defect": "most", "chemical_potentials_from_elements_at_0_K_eV": {"Al": -3.04, "Mg": -2.65}, "in_equilibrium_with": ["elemental W", "solid CaWO₄ from the Materials Project", "solid Ca₃WO₆ from the Materials Project", "solid MgAl₂O₄ from the Materials Project"]}, "unpaired_electrons": {"+1": 0, "0": 1}, "capture_of_a_carrier": {"charge_before": 0, "captures": "hole", "zero_phonon_line_eV": 4.02, "relaxation_energy_eV": 0.93, "mean_phonon_energy_meV": 82, "huang_rhys_factor": 11.3, "classical_barrier_to_nonradiative_capture_eV": 2.58, "emission_peak_if_radiative_eV": 3.09, "emission_width_at_300_K_eV": 0.68}}, "ground_state": {"method": "r²SCAN", "program": "our DFT code", "energy_above_hull_meV_per_atom": 0, "magnetic_order": "none"}, "notes_on_the_results": {"notes": ["Aligned by the mean electrostatic potential, HSE06's valence-band top lies 0.74 eV below r²SCAN's, and its conduction-band bottom 0.39 eV above r²SCAN's, whose gap is 3.72 eV with the supercell's settings. These values leave out spin–orbit coupling, which narrows the ground state's gap by 0.08 eV. Unless it is said below, a deep level stays put while those edges move, so its depth changes by that edge's shift.", "At the level (+1/0) the electron is localised on a single W (one with 6 O neighbours). Its energy is taken from the orbital that it fills, in the distorted cell with that orbital empty, since r²SCAN would spread it out, and moves with the conduction-band bottom from r²SCAN to HSE06. It isn't known whether the defect can turn negative, since no starting structure put a second electron into the first one's distortion.", "At a charge of +1, it has 6 O at 1.95 Å, where Mg had 6 O at 2.07 Å. At a charge of 0 the defect has the localised electron. 70% of its orbital is on one W, with 13% in all on two O nearby. The W's 6 bonds to O, of 1.91 to 1.99 Å, lengthen by between 0.00 and 0.08 Å.", "At a charge of 0 the defect can capture a hole from the valence-band top, which frees 4.02 eV. The atoms then move, by 1.4 amu^½ Å in mass-weighted distance, and give 0.93 eV to phonons, so the emission peaks at 3.09 eV. Of that relaxation, 0.35 eV is the correction for the cell's size, mostly for the ions' polarisation beyond it. The motion and its forces are only those within the cell. By the forces that set off that motion, the phonons' mean energy is 82 meV, and so the Huang–Rhys factor is 11. That makes the band 0.65 eV wide at half its height in the cold, and 0.68 eV at 300 K. The two states' parabolas cross 2.6 eV up, which is the classical barrier to capture without light. Any error in HSE06's gap passes into these energies. Stiff modes rule the phonons' mean energy, so the Huang–Rhys factor is a lower bound. The hole is taken from its band's edge, though by this method it first traps itself in this crystal, by 0.85 eV, which would lower the zero-phonon line by as much. In our tests in GaN, this method's emission peaks were 0.15 to 0.9 eV too low.", "At a charge of −1 the extra electrons spread widely from each of the search's usual starting structures that settled in PBEsol, whose conduction band lies too low. So four distorted starting structures were relaxed again at a k-point where that band lies 0.06 eV higher. None gave a settled structure with those electrons localised in the gap. A DX centre isn't ruled out.", "By this method an electron also traps itself in the perfect crystal, by 0.54 eV, so no more than the rest of its depth binds it to the defect.", "O₂ is taken as no richer than at 1000 K and 1 bar, and all else is at 0 K. With the Fermi level less than 3.57 eV above the valence-band top its energy is below zero, so it would form until it had pushed the Fermi level back."]}, "run_times": {"this_property": ["Our DFT code, r²SCAN single point (20 atoms, 36 k-points): 10 s on 4 vCPUs (AMD EPYC).", "Our DFT code, HSE06 single point with band energies (20 atoms, 24 k-points, bands at 4 k-points): 66 s on 16 vCPUs (AMD EPYC).", "Our DFT code, r²SCAN single point with band energies (20 atoms, 90 k-points, bands at 4 k-points): 12 s on 4 vCPUs (AMD EPYC).", "Our DFT code, r²SCAN DFPT Γ-point phonons, permittivity and Born charges with their ground state (20 atoms, 36 k-points, further k-points of its own for the field's response): 56 s on 16 vCPUs (AMD EPYC).", "pydefect, finite-size charge corrections, 15 runs: 2 to 5 s each on 4 vCPUs, summing to 46 s.", "Its runs, timed or not, include those on the perfect crystal, and any on an element, but not those behind its hull of competing phases."]}}